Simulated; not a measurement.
{"formula": "Gd4GaSbS9", "space_group": "Aea2", "property": "relaxed structure and ground state", "method": {"name": "PBEsol", "program": "VASP 6.6.1", "in_general": "The crystal is relaxed with density functional theory in VASP, a plane-wave PAW code, using PBEsol, a GGA functional, with spin. DFT starts from a learned potential's guess (PET-MAD or PET-OMat) where that lies near the starting structure, and from the starting structure too where the guess goes far. A few collinear magnetic orders are tried wherever a moment survives, and the relaxation keeps the starting symmetry unless such an order lowers it. All this is at 0 K, for perfectly ordered crystals, without zero-point energy, spin–orbit coupling, a Hubbard U or long-range dispersion forces. VASP gives the energies, forces and stresses, and our own optimiser moves the atoms and the cell, with the stress corrected for the finite cutoff."}, "values": {"volume_Å3_per_atom": 21.52, "density_g_per_cm3": 5.71, "formation_energy_eV_per_atom": -1.61, "band_gap_eV": 1.56, "least_direct_gap_eV": 1.59, "magnetic_order": "ferrimagnetic", "net_spin_moment_μB_per_formula_unit": 0.0, "largest_atomic_spin_moment_μB": 6.88}, "structure": {"cell": {"a": 13.439, "b": 13.708, "c": 14.017}, "sites": [["Gd", "8b", 0.1012, 0.1737, 0], ["Gd", "8b", 0.1034, 0.1096, 0.4499], ["Gd", "8b", 0.183, 0.1661, 0.7184], ["Gd", "8b", 0.1848, 0.3911, 0.4912], ["Ga", "8b", 0.0917, 0.3948, 0.2282], ["Sb", "8b", 0.113, 0.4163, 0.7619], ["S", "4a", 0, 0, 0.0063], ["S", "4a", 0, 0, 0.6341], ["S", "8b", 0.0092, 0.1977, 0.8221], ["S", "8b", 0.0675, 0.2529, 0.577], ["S", "8b", 0.082, 0.0941, 0.2521], ["S", "8b", 0.1003, 0.4072, 0.9376], ["S", "8b", 0.1914, 0.3019, 0.1323], ["S", "8b", 0.1986, 0.4889, 0.3166], ["S", "8b", 0.244, 0.2345, 0.385], ["S", "8b", 0.2478, 0.0577, 0.0712]], "relaxed_in": "PBEsol", "starting_structure": "a measured one from the Crystallography Open Database", "before_relaxation": {"space_group": "Aea2", "cell": {"a": 13.573, "b": 13.896, "c": 14.098}, "sites": [["Gd", "8b", 0.101, 0.172, 0], ["Gd", "8b", 0.1039, 0.1115, 0.4466], ["Gd", "8b", 0.1817, 0.1657, 0.7164], ["Gd", "8b", 0.1859, 0.3907, 0.4893], ["Ga", "8b", 0.0923, 0.3948, 0.2267], ["Sb", "8b", 0.1127, 0.4204, 0.7597], ["S", "4a", 0, 0, 0.0077], ["S", "4a", 0, 0, 0.6365], ["S", "8b", 0.0072, 0.1948, 0.8212], ["S", "8b", 0.0677, 0.253, 0.5746], ["S", "8b", 0.0815, 0.0936, 0.2481], ["S", "8b", 0.0994, 0.41, 0.9325], ["S", "8b", 0.19, 0.3021, 0.1313], ["S", "8b", 0.1973, 0.4885, 0.314], ["S", "8b", 0.2459, 0.2342, 0.3832], ["S", "8b", 0.249, 0.0572, 0.0691]]}}, "measured": ["Measured at an unlisted temperature: a = 13.573 Å, b = 13.896 Å and c = 14.098 Å (Chen et al., Journal of the American Chemical Society, 2011; COD 4105841). The relaxed volume is 2.9% smaller. In the measured cell, the relaxed fractional coordinates put every atom within 0.07 Å of its measured place."], "notes_on_the_results": {"notes": ["Relaxed Gd₄GaSbS₉: space group Aea2, 60 atoms in the primitive cell, 21.52 Å³ per atom, 5.71 g/cm³", "Neighbours: Gd1 has 7 S (6 at 2.71 to 2.83 and 1 at 3.32 Å) [1 more S at 3.71 Å]. Gd2 and Gd3 have 8 S (6 at 2.70 to 2.80 and 2 at 3.29 to 3.55 Å) [more S from 3.65 Å]. Gd4 has 7 S at 2.68 to 2.99 Å [1 more S at 3.73 Å]. Ga has 4 S (1 at 2.28, 2 at 2.29 and 1 at 2.31 Å) [GaS₄ tetrahedron, angles 105 to 112°]. Sb has 4 S at 2.47 to 2.83 Å [SbS₄, all to one side, with angles of 79 to 158°]. S1 has 4 Gd (2 at 2.74 and 2 at 2.90 Å). S2 has 2 Ga at 2.31 Å (110° apart) and 4 Gd (2 at 3.29 and 2 at 3.55 Å). S3 has 1 Ga at 2.28 Å and 3 Gd (1 at 2.79, 1 at 2.80 and 1 at 3.53 Å). S4, S9 and S10 have 4 Gd at 2.68 to 2.78 Å. S5 has 2 Sb at 2.48 and 2.63 Å and 2 Gd at 2.80 and 3.34 Å. S6 has 1 Sb at 2.47 Å and 4 Gd at 2.75 to 3.32 Å. S7 has 1 Ga at 2.29 Å and 3 Gd (1 at 2.79, 1 at 2.83 and 1 at 2.86 Å). S8 has 1 Ga at 2.29 Å, 2 Gd at 2.80 Å and 1 Sb at 2.83 Å. The shortest Gd–Sb distance is 3.61 Å, Gd–Ga 3.79 Å, Ga–Ga 3.79 Å, Sb–Sb 3.81 Å and Gd–Gd 3.95 Å.", "Formation energy: −1.610 eV per atom, from hcp Gd (space group P6_3/mmc, antiferromagnetic in PBEsol, unlike the real metal), α-Ga (space group Cmce), rhombohedral Sb (space group R-3m) and orthorhombic S₈ (space group Fddd).", "Magnetism: undecided, since a doubled cell would be over our limit of 80 atoms, and so no order that alternates from cell to cell was tried. The results here are for the lowest order that was found without doubling the cell, which is ferrimagnetic, with no net moment. Its opposed Gd moments are equal, as in an antiferromagnet, and it counts as ferrimagnetic only because no symmetry relates their sites. Spins are opposed in all of the Gd1–Gd4 pairs at 3.95 Å and in all of the Gd2–Gd3 pairs at 3.99 Å. The pairs that S bridges at over 140° are Gd–S–Gd at 5.23 to 6.70 Å (141 to 176°), all parallel; Gd–S–Gd at 5.37 Å (147 to 155°), half opposed; and Gd–S–Gd at 5.66 Å (160°) and 6.58 Å (148°), all opposed. The moments within atomic spheres, whose radii are about 0.4 of each atom's shortest bond and so grow with it, are Gd1 6.88, Gd2 6.87, Gd3 −6.87, Gd4 −6.87 μB.", "This is the lowest state found from 11 collinear starts. On the structure relaxed from parallel spins, rougher runs with fewer k-points give the states these energies in meV per Gd, by the share of pairs that are opposed: all of Gd1–Gd4 at 3.95 Å, none of Gd2–Gd3 at 3.99 Å, all of Gd2–Gd4 at 4.05 Å, none of Gd1–Gd3 at 5.36 Å, none of Gd2–Gd4 at 5.66 Å and all of Gd2–Gd3 at 5.90 Å, −3.7; none of Gd1–Gd4 at 3.95 Å, all of Gd2–Gd3 at 3.99 Å, none of Gd2–Gd4 at 4.05 Å, all of Gd1–Gd3 at 5.36 Å, all of Gd2–Gd4 at 5.66 Å and none of Gd2–Gd3 at 5.90 Å, −3.6; all of Gd1–Gd4 at 3.95 Å, none of Gd2–Gd3 at 3.99 Å, none of Gd2–Gd4 at 4.05 Å, all of Gd1–Gd3 at 5.36 Å, none of Gd2–Gd4 at 5.66 Å and all of Gd2–Gd3 at 5.90 Å, −3.6; this order (all of Gd1–Gd4 at 3.95 Å, all of Gd2–Gd3 at 3.99 Å, all of Gd2–Gd4 at 4.05 Å, all of Gd1–Gd3 at 5.36 Å, all of Gd2–Gd4 at 5.66 Å and all of Gd2–Gd3 at 5.90 Å), −3.6; parallel, 0. With the full k-points, and relaxed only where that promised a gain, this state lies 3.6 meV per Gd below parallel spins. Relaxing this order promised next to no gain, so its structure is the one to which the parallel start relaxed. The list leaves out further states, from −3.4 up.", "Band gap (PBEsol): 1.56 eV, indirect, from a point near k = (0.33, 0, 0) to the zone-boundary point k = (0, 0, 1). Both edges belong to the spin of the positive moments. The least direct gap within one spin is 1.59 eV, at a point near k = (0.33, 0, 0). Here k is in the reciprocal axes of the conventional cell."]}, "run_times": {"this_calculation": ["The learned potential PET-OMat, first guess at the structure, which DFT may not use (60 atoms): 10 s on 4 vCPUs (Intel Xeon).", "VASP, PBEsol single point, 15 runs (60 atoms, spin-polarised): from 10 min (4 k-points, light settings) to 61 min (3×3×3 k-mesh) on 32 vCPUs, summing to 5.4 h.", "The learned potential PET-OMat, finite-difference Hessian to precondition DFT's relaxation (60 atoms): 16 s on 4 vCPUs (Intel Xeon).", "VASP, PBEsol relaxation (60 atoms, 4 k-points, spin-polarised, 4 steps): 79 min on 32 vCPUs (AMD EPYC).", "VASP, PBEsol single point with band energies (60 atoms, 3×3×3 k-mesh, bands at 95 k-points, spin-polarised): 9.9 h on 32 vCPUs (AMD EPYC).", "Together these used 532 vCPU-hours."]}}